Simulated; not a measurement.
{"formula": "Ni6Cu2Al", "space_group": "P4_2/mnm", "property": "Bader charges", "method": {"name": "r²SCAN, with Bader's analysis of the density", "program": "our DFT code", "known_error": "In our tests on over 100 crystals, our DFT code's and VASP's mean charges of an element differed by 0.01 e in the median, and by about 0.3 e at most, in perchlorates, where our DFT code's match a calculation with all the electrons."}, "notes": ["Sites are numbered by element in the order of the structure's list, and are given only where an element's atoms differ by 0.05 e or more.", "A Bader charge is not an oxidation state: in a salt it's usually smaller, and in an alloy it also counts how the atoms share the space.", "Our own script averages the atoms' charges, and gives any maximum of the density on a bond between two like atoms of a non-metal or metalloid to those atoms.", "Electrons between the atoms, as in an electride, count as an atom's unless the density has a maximum there."], "caution": "The crystal's structure or ground state is in some doubt; see the notes after the results.", "structure": {"cell": {"a": 7.433, "c": 3.545}, "sites": [["Ni", "4f", 0.3353, 0.3353, 0], ["Ni", "8i", 0.0029, 0.3364, 0], ["Cu", "4g", 0.3285, 0.6715, 0], ["Al", "2a", 0, 0, 0]], "relaxed_in": "r²SCAN", "starting_structure": "a calculated one from the Alexandria database"}, "values": {"mean_charges_e": {"Ni": -0.27, "Cu": -0.21, "Al": 2.01}, "charges_of_unlike_sites_e": {"Ni1": -0.4, "Ni2": -0.2}, "mean_basin_volumes_Å3": {"Ni": 11.6, "Cu": 11.4, "Al": 5.2}}, "ground_state": {"method": "r²SCAN", "program": "our DFT code", "energy_above_hull_meV_per_atom": 63, "magnetic_order": "ferromagnetic"}, "notes_on_the_results": {"notes": ["The remaining notes are on the crystal's structure and ground state.", "DFT often gives a metal weak moments that the real one lacks, so this one's may not be real."]}, "run_times": {"this_property": ["Our DFT code, r²SCAN single point with Bader charges (18 atoms, 448 k-points, spin-polarised): 2.4 min on 16 vCPUs (Intel Xeon)."]}}